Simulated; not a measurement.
{"formula": "FeNi8Si2", "space_group": "Immm", "property": "magnetic ground state among collinear orders", "method": {"name": "r²SCAN", "program": "dft", "known_error": "On metals of V to Ni other than oxides and halides in our tests, it told rightly whether a magnet has a net moment or is an antiferromagnet in 82 of 96, made strong magnets' net moments 14% too large on average, and gave moments to 13 of 22 that have no magnetic order. Its competing phases and elements may have used any of our builds. Put on one zero, their energies agreed within 0.13 meV per atom in nine of ten, but about one magnetic run in fifty ended in another state."}, "notes": ["The moments are spins alone, and a site's is that within a sphere whose radius is about 0.4 of its atom's shortest bond.", "A label such as Ni1 counts that element's sites, in the structure's order.", "r²SCAN puts the magnetic metals Cr, Fe and Co too low in energy beside many of their compounds, so one that has been made can seem unstable, most of all where that element is among its competing phases.", "Plain r²SCAN's moments in the antiferromagnetic metals that we tested were about right where the measured ones are large, but 1 to 2 μB too high where those are about 2 μB or less. Plain r²SCAN also gives moments, small or large, to many metals that have no magnetic order."], "caution": "Some of these results are doubtful; see the notes after them.", "values": {"magnetic_order": "antiferromagnetic", "kind_of_order_is_decided_in_this_method": true, "net_moment_μB_per_formula_unit": 0.0, "site_moments_μB": {"Fe": [3.15, -3.15], "Ni1": [0.34, -0.34], "Ni2": [0.49, -0.49], "Ni3": [0.14, -0.14]}, "list_of_orders": [{"order": "the ground state's order (spins opposed in none of the Fe–Fe pairs at 3.64 Å, none at 6.25 Å and all at 6.40 Å)", "energy_meV_per_magnetic_atom": -52}, {"order": "spins opposed in none of the Fe–Fe pairs at 3.64 Å, all at 6.25 Å and half at 6.40 Å", "energy_meV_per_magnetic_atom": -15.1}, {"order": "parallel spins", "energy_meV_per_magnetic_atom": 0}, {"order": "spins opposed in half of the Fe–Fe pairs at 3.64 Å, none at 6.25 Å and 3/4 at 6.40 Å", "energy_meV_per_magnetic_atom": 52}, {"order": "spins opposed in all of the Fe–Fe pairs at 3.64 Å, all at 6.25 Å and half at 6.40 Å", "energy_meV_per_magnetic_atom": 132}]}, "structure": {"cell": {"a": 3.639, "b": 6.256, "c": 10.575}, "sites": [["Fe", "2a", 0, 0, 0], ["Ni", "4h", 0, 0.1995, 0.5], ["Ni", "4j", 0.5, 0, 0.1481], ["Ni", "8l", 0, 0.2796, 0.1615], ["Si", "4i", 0, 0, 0.3094]], "relaxed_in": "r²SCAN", "starting_structure": "a calculated one from the Alexandria database"}, "ground_state": {"method": "r²SCAN", "program": "dft", "energy_above_hull_meV_per_atom": 56}, "notes_on_the_results": {"notes": ["By their coarse meshes of k-points, the list's energies can be several meV off.", "Spins are parallel out to 6.26 Å, and opposed in all of the Fe–Fe pairs at 6.41 Å and in none at 7.24 Å. The spins form alternating (001) layers, 5.3 Å apart.", "This is the lowest state found from nine collinear starts. The list's distances and energies, per Fe, are from rougher runs with fewer k-points, on the structure relaxed from parallel spins. With the two compared states relaxed and with the full k-points, this state lies 55 meV per Fe below parallel spins. The list leaves out further states, from +69 up."]}}